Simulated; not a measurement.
{"formula": "V2Ru3In", "space_group": "P4/mmm", "property": "magnetocrystalline anisotropy and orbital moments", "method": {"name": "r²SCAN with spin–orbit coupling, in the projected form, by second variation, summed by tetrahedra", "program": "dft", "known_error": "On 20 ferromagnetic metals in our tests, given their measured structures and orders, it had the measured easy direction for 16 and the anisotropy constant within a factor of two for 10, but another order can reverse its sign. r²SCAN has no unique form for spins that can tilt. On 60 random magnets with small cells, in the DFT code but with smearing, older PAW data and coarser k-meshes, the spin–orbit part in its multicollinear form, which we trust less, differed from the projected form's by a median of 21%, and had the other sign for 6. In the projected form, second variation came within 10% of self-consistent runs for 56 of the 58 of those that had both."}, "notes": ["The anisotropy is for 0 K, and includes the dipolar energy. We haven't tested the orbital moments against measurements.", "An element's sites are numbered as they come in the structure."], "caution": "The crystal's structure or ground state is in some doubt; see the notes after the results.", "structure": {"cell": {"a": 3.012, "c": 9.566}, "sites": [["V", "2g", 0, 0, 0.1598], ["Ru", "1c", 0.5, 0.5, 0], ["Ru", "2h", 0.5, 0.5, 0.2994], ["In", "1b", 0, 0, 0.5]], "relaxed_in": "r²SCAN", "starting_structure": "a calculated one from the Alexandria database"}, "values": {"anisotropy_constant_MJ_per_m3": 0.14, "anisotropy_energy_meV_per_magnetic_atom": 0.038, "easy_axis": "c", "direction_is_clear_of_the_k_point_error": true, "spin_magnetisation_T": 0.09, "orbital_moments_μB": {"spins along c": {"Ru1": 0.009, "Ru2": 0.006}, "spins along a": {"Ru1": 0.007, "Ru2": 0.006}}}, "ground_state": {"method": "r²SCAN", "program": "dft", "energy_above_hull_meV_per_atom": 0, "magnetic_order": "ferromagnetic", "kind_of_order_is_decided_in_this_method": false}, "notes_on_the_results": {"notes": ["Spin–orbit coupling is added to the collinear state by second variation. In r²SCAN the spin moments within atomic spheres are V 0.41, Ru1 −0.04, Ru2 −0.08 μB.", "The easy axis is c. Spins at right angles to it, along a, cost 0.0381 meV per magnetic atom more, so K = 0.141 MJ/m³, to within about 0.029 from the k-points and how they are summed.", "In meV per magnetic atom, the energy along a less that along c is made of +0.0248 from spin–orbit coupling in second variation with smearing, +0.0141 from removing the smearing and −0.0008 from the dipolar fields between the atoms (without a sample's shape). Half the change in each element's spin–orbit energy is V −0.0076, Ru +0.0249, In +0.0039. That splits what two elements cause together equally between them, and would add up to the first part if second order were exact. The shares leave out what removing the smearing adds, so they are at best a rough guide to which element causes the anisotropy.", "Orbital moments are means over a site's atoms, projected on orthogonalised (Löwdin) atomic orbitals, in second variation, and positive where parallel to the atom's spin.", "The anisotropy field 2|K|/M would be 3.75 T and the hardness 4.46, but no field, magnetic hardness or energy product is given as a value where μ₀M is under 0.2 T.", "The dipolar part is summed over the spin density of the run without spin–orbit coupling. It leaves out each atom's field on itself, taking an atom to be all the points that lie nearest to it.", "In its projected form, r²SCAN sees the spin density only along the direction that is being tested, so a tilt of the spins away from that direction has no exchange field.", "The finest k-mesh has 3,456 points. The directions' energies are summed on it by tetrahedra, which have no smearing but converge more slowly with the k-mesh. The density, the spin and orbital moments and the elements' shares have a Gaussian smearing of 0.1 eV. The PAW data and the cutoff, of 495 eV, are the defaults of the DFT code.", "The remaining notes are on the crystal's structure and ground state.", "The magnetic order is undecided, since the lowest states are too close to rank with confidence. DFT often gives a metal weak moments that the real one lacks, so this one's may not be real."]}, "run_times": {"this_property": ["r²SCAN single point (6 atoms, 432 k-points, spin-polarised): 12 s on 4 vCPUs (Intel Xeon).", "NumPy and SciPy, dipolar sum over the spin density: 2 s on 4 vCPUs (Intel Xeon).", "r²SCAN single point with force-theorem magnetic anisotropy, continued from the converged state (6 atoms, 432 k-points, 3,456-point k-mesh for the non-self-consistent bands, spin-polarised): 73 s on 4 vCPUs (Intel Xeon).", "Together these used 5.8 vCPU-minutes."]}}